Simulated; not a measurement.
{"formula": "CsNaTiF6", "space_group": "Pbcm", "property": "electronic permittivity and Born charges", "method": {"name": "HSE06 perturbation theory, with the ions held, on the structure from r²SCAN", "program": "dft", "known_error": "In our tests of HSE06 on 19 crystals without moments, the electronic permittivity was typically 2% from the measured one, and at worst 35% too low."}, "notes": ["The indices and the reflectance, at normal incidence, hold well below the gap and above the vibrations, and the polarisability is by Clausius and Mossotti's relation. A single permittivity is a mean over directions, and the single index and the reflectance follow from the mean electronic permittivity. The principal indices are listed lowest first, and the birefringence is their spread.", "Tensors have x along a and y in the plane of a and b, and a Born tensor is that of the atom at its site's listed position, with a row for each direction of the field. An element's sites are numbered in the structure's order.", "The structure's stability wasn't tested in HSE06.", "The remaining notes are on the crystal's structure and ground state.", "The gap of a halide in r²SCAN is typically 25 to 35% too narrow, by our tests."], "values": {"electronic_permittivity": 2.11, "refractive_index": 1.45, "principal_refractive_indices": [1.448, 1.455, 1.458], "birefringence": 0.01, "reflectance_below_the_gap": 0.034, "electronic_polarisability_Å3_per_formula_unit": 9.66, "electronic_permittivity_tensor": [[2.12, 0, 0], [0, 2.1, 0], [0, 0, 2.12]], "born_charges_e": [{"site": "Cs", "mean": 1.32, "tensor": [[1.33, 0, 0], [0, 1.31, -0.02], [0, -0.02, 1.33]]}, {"site": "Na", "mean": 1.18, "tensor": [[1.2, -0.04, 0], [-0.09, 1.12, 0], [0, 0, 1.23]]}, {"site": "Ti", "mean": 4.3, "tensor": [[4.4, 0.1, 0], [0.05, 4.24, 0], [0, 0, 4.26]]}, {"site": "F1", "mean": -1.13, "tensor": [[-1.8, -0.31, 0], [-0.3, -0.87, 0], [0, 0, -0.7]]}, {"site": "F2", "mean": -1.14, "tensor": [[-0.92, -0.43, 0], [-0.37, -1.76, 0], [0, 0, -0.75]]}, {"site": "F3", "mean": -1.15, "tensor": [[-0.83, -0.24, 0], [-0.26, -1.84, 0], [0, 0, -0.77]]}, {"site": "F4", "mean": -1.17, "tensor": [[-1.98, -0.37, 0], [-0.43, -0.81, 0], [0, 0, -0.72]]}, {"site": "F5", "mean": -1.11, "tensor": [[-0.69, 0.03, -0.01], [0.03, -0.7, 0], [-0.01, -0.02, -1.94]]}]}, "structure": {"cell": {"a": 6.591, "b": 10.915, "c": 8.315}, "sites": [["Cs", "4c", 0.1675, 0.25, 0], ["Na", "4d", 0.2964, 0.5697, 0.25], ["Ti", "4d", 0.273, 0.9233, 0.25], ["F", "4d", -0.002, 0.4751, 0.25], ["F", "4d", 0.182, 0.7606, 0.25], ["F", "4d", 0.3601, 0.0882, 0.25], ["F", "4d", 0.4522, 0.3771, 0.25], ["F", "8e", 0.2697, 0.5751, 0.5258]], "relaxed_in": "r²SCAN", "starting_structure": "a calculated one from the Materials Cloud three-dimensional crystals database, as copied in the data set Massive Atomic Diversity"}, "ground_state": {"method": "r²SCAN", "program": "dft", "energy_above_hull_meV_per_atom": 0, "magnetic_order": "none"}, "run_times": {"this_property": ["HSE06 single point (36 atoms, 8 k-points): 22 s on 16 vCPUs (AMD EPYC).", "HSE06 DFPT permittivity and Born charges with their ground state (36 atoms, 8 k-points, further k-points of its own for the field's response): 2.2 min on 32 vCPUs (Intel Xeon).", "Together these used 76 vCPU-minutes."]}}